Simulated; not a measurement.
{"formula": "Na3Sc2(BO3)3", "space_group": "R-3c", "property": "relaxed structure and formation energy", "method": {"name": "r²SCAN", "program": "dft", "known_error": "On oxides and halides in our tests, it missed measured formation enthalpies by 0.07 eV per atom and volumes by 1% on average. Its competing phases and elements may have used any of our builds. Put on one zero, their energies agreed within 0.13 meV per atom in nine of ten, but about one magnetic run in fifty ended in another state."}, "notes": ["The hull is built from a list of measured and predicted phases of these elements, in the same method. Most of those were relaxed by a learned potential and then loosely by DFT, which in a few left the potential's cell as it was.", "In our tests the cohesive energies of 22 transition metals missed by 0.4 eV per atom on average, and a compound carries its elements' errors in proportion.", "A label such as O1 counts that element's sites, in the structure's order.", "The formation energy is relative to bcc Na, hcp Sc (ferromagnetic in r²SCAN, unlike the real metal; the moments lower that metal by about 40 meV per Sc atom), α-rhombohedral B and O₂ molecules.", "Our list of phases has no other structure of this formula, so none was compared.", "The gap in r²SCAN is typically 20 to 30% too narrow, by our tests."], "caution": "Some of these results are doubtful; see the notes after them.", "values": {"formation_energy_eV_per_atom": -2.854, "energy_above_hull_meV_per_atom": 4, "cohesive_energy_eV_per_atom": 6.11, "band_gap_eV": 4.25, "gap_is_direct": true, "least_direct_gap_eV": 4.25, "density_g_per_cm3": 2.62, "volume_Å3_per_atom": 12.51, "magnetic_order": "none", "dimensions_of_bonding": 3, "is_polar": false, "nearest_neighbours_Å": {"B–O": 1.37, "Sc–O": 2.01, "Na–O": 2.43}, "neighbours": {"Na": "8 O at 2.43 to 2.85 Å", "Sc": "6 O (3 at 2.01 and 3 at 2.18 Å) [ScO₆ octahedron, angles 75 to 100°]", "B": "3 O (2 at 1.37 and 1 at 1.38 Å)", "O1": "1 B at 1.38 Å, 2 Sc at 2.18 Å and 2 Na at 2.47 Å", "O2": "1 B at 1.37 Å, 1 Sc at 2.01 Å (B–O–Sc 163°) and 3 Na (1 at 2.43, 1 at 2.74 and 1 at 2.85 Å)"}, "shortest_distances_of_other_pairs_Å": {"Na–B": 2.81, "Sc–Sc": 3.1, "Na–Sc": 3.25}, "lowest_mixture_of_other_formulas": [{"formula": "Na3Sc(BO3)2", "space_group": "P2_1/c", "share_of_atoms": 0.529, "formation_energy_eV_per_atom": -2.675, "structure_is_from": "the Materials Project"}, {"formula": "NaScB2O5", "space_group": "P2_1/c", "share_of_atoms": 0.397, "formation_energy_eV_per_atom": -2.917, "structure_is_from": "the Materials Project"}, {"formula": "Sc2O3", "space_group": "Ia-3", "share_of_atoms": 0.073, "formation_energy_eV_per_atom": -3.857, "structure_is_from": "the Materials Project"}], "energy_above_that_mixture_meV_per_atom": 4}, "measured": ["Measured at 293 K: a = 8.613 Å and c = 19.897 Å (Zhang et al., Acta Crystallographica E, 2006; COD 2211649). The relaxed volume is 0.2% smaller. In the measured cell, the relaxed fractional coordinates put every atom within 0.05 Å of its measured place.", "Measured: volume 12.53 Å³/atom (293 K, diffraction)."], "structure": {"cell": {"a": 8.579, "c": 20.017}, "sites": [["Na", "18e", 0.3326, 0, 0.25], ["Sc", "12c", 0, 0, 0.1726], ["B", "18e", 0.6597, 0, 0.25], ["O", "18e", 0.8207, 0, 0.25], ["O", "36f", 0.0303, 0.2204, 0.1251]], "relaxed_in": "r²SCAN", "before_relaxation": {"source": "a measured one from the Crystallography Open Database", "space_group": "R-3c", "cell": {"a": 8.613, "c": 19.897}, "sites": [["Na", "18e", 0.3354, 0, 0.25], ["Sc", "12c", 0, 0, 0.1721], ["B", "18e", 0.6613, 0, 0.25], ["O", "18e", 0.8218, 0, 0.25], ["O", "36f", 0.0265, 0.2174, 0.1237]]}}, "notes_on_the_results": {"notes": ["A learned potential took the relaxation's first steps, and DFT finished it. Its relaxation looked for no distortion of lower symmetry, except any that an order of spins or orbitals brings. A separate calculation of its harmonic phonons, in the same method, gave an imaginary mode. That may mean that the crystal would distort at 0 K. These values are for the structure as given.", "Through its 8 O, Na shares faces with 2 Sc, edges with 2 Na, 2 Sc and 3 B, and corners with 10 Na and 2 B. Through its 6 O, Sc shares faces with 3 Na and 1 Sc, edges with 3 Na, and corners with 6 B. Through its 3 O, B shares edges with 3 Na, and corners with 2 Na and 4 Sc.", "The relaxed crystal is itself among the listed phases, one from the Materials Project, and the Materials Project or the COD lists a sample in its space group.", "No moments survive from a start with parallel spins.", "The band gap is direct, at Γ."]}, "run_times": {"relaxation_and_ground_state": ["The learned potential PET-MAD, first guess at the structure, which DFT may not use (34 atoms): 14 s on 4 vCPUs (AMD EPYC).", "r²SCAN single point, 2 runs (34 atoms): 15 s (98 k-points) and 19 s (3×3×3 k-mesh, spin-polarised) on 4 vCPUs (Intel Xeon 6975P-C).", "r²SCAN relaxation (34 atoms, 3×3×3 k-mesh, 4 steps): 20 s on 4 vCPUs (Intel Xeon Platinum 8488C).", "r²SCAN single point with band energies, 2 runs (34 atoms, 3×3×3 k-mesh): 17 s (bands at 3 k-points) and 19 s (bands at 35 k-points) on 4 vCPUs.", "Together these used 6.9 vCPU-minutes."]}}